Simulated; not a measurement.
{"formula": "Ag5SbS4", "space_group": "Cmc2_1", "property": "point defect", "of": {"defect": "S vacancy", "site_is_one_of": [["S", "4a", 0, 0.0254, 0.6522], ["S", "4a", 0, 0.4843, 0.9713], ["S", "8b", 0.2318, 0.2659, 0.3974]]}, "method": {"name": "DD-RSH-CAM supercell at one k-point, with the atoms held where r²SCAN left them after a search in PBEsol, and corrected for its size", "program": "VASP 6.6.1, with our DFT code for the band gap and the permittivities, our DFT code for the step to the valence-band top, and pydefect 0.10.1 for the correction", "known_error": "Seven anion vacancies' levels were 0.2 eV from measured ones on average. Any check of this hybrid's levels against measurement, here or in the notes, used r²SCAN's step from the supercell's highest filled level to the valence-band top. None was repeated with the hybrid's own step, which is used here. That step is calculated in our DFT code, and is taken to be the same in VASP."}, "notes": ["Charges from +2 to 0 were calculated, in a supercell of 60 atoms whose images lie 11.5 Å apart. There, at one mean-value k-point, away from Γ, VASP relaxed eight defect structures with PBEsol, and then, with r²SCAN, the best at each charge that the defect held. A relaxation stops, often at its first step in the second functional, once it is predicted to gain under 4 meV more in the first or 8 meV in the second, and that gain is counted. One that runs out of steps may have up to 50 meV left. The size correction (after Kumagai and Oba) uses a static permittivity taken as 15.2 to 19.0 by axis. In our DFT code's perturbation theory with r²SCAN a polar vibration is too near zero in frequency to fix the permittivity, and that vibration is taken as real and very soft.", "Only the nearest neighbours are listed, so longer bonds may be left out.", "The remaining notes are on the crystal's structure and ground state.", "r²SCAN puts Cu's and Ag's filled d levels too high, so such a compound's gap is typically 0.6 to 1.1 eV too narrow, and can close."], "caution": "Some of these results are doubtful; see the notes after them.", "structure": {"cell": {"a": 7.79, "b": 12.387, "c": 8.811}, "sites": [["Ag", "4a", 0, 0.1426, 0], ["Ag", "8b", 0.1927, 0.0592, 0.3485], ["Ag", "8b", 0.1845, 0.3776, 0.161], ["Sb", "4a", 0, 0.3267, 0.5645], ["S", "4a", 0, 0.0254, 0.6522], ["S", "4a", 0, 0.4843, 0.9713], ["S", "8b", 0.2318, 0.2659, 0.3974]], "relaxed_in": "r²SCAN", "starting_structure": "a measured one from the Crystallography Open Database"}, "values": {"host_band_gap_eV": 1.79, "stable_charges": [2, 0], "further_charges_may_be_stable": true, "transition_levels": [{"charges": "+2/0", "above_valence_band_eV": null, "below_conduction_band_eV": null}]}, "ground_state": {"method": "r²SCAN", "program": "our DFT code", "energy_above_hull_meV_per_atom": 8, "magnetic_order": "none"}, "notes_on_the_results": {"notes": ["From another starting structure this defect rearranged the whole cell, so a lower form exists, its energies are upper limits, and its levels may be wrong.", "VASP then ran DD-RSH-CAM on three of the defect's structures and on the perfect cell, with the atoms held. Those are the states that were stable in r²SCAN or might become so, and the hybrid hasn't tested any other charge. The valence-band top is the perfect cell's highest level, moved by DD-RSH-CAM's own step from its k-point to the true top, and the gap of 1.8 eV is DD-RSH-CAM's by our DFT code. These values leave out spin–orbit coupling, which narrows the ground state's gap by 0.03 eV. The step from the perfect cell's highest filled level to the valence-band top is 0.11 eV, by two DD-RSH-CAM runs in our DFT code on r²SCAN's structures: the perfect supercell at its one k-point, and the crystal's own cell on a k-mesh. Having only one k-point shifts that level, usually downwards through the exact exchange, and counting the step from it cancels that error. DD-RSH-CAM's share of exact exchange falls from 100% at short range to 12% at long range, which is the inverse of the crystal's electronic permittivity, and is half way between at 0.4 Å.", "As the Fermi level rises through the gap, the defect's charge goes from +2 to 0. No negative state was found to be stable in the gap.", "At a charge of +2, its 5 nearest Ag (at first 2.48 to 2.74 Å away) move by 0.1 to 0.4 Å outwards. At a charge of 0, one Ag atom nearby moves 1.1 Å towards the site, and then has 3 S at 2.56 to 2.60 Å and 4 Ag at 2.77 to 2.83 Å, while 2 other Ag atoms move 0.7 to 1.0 Å towards the site.", "At a charge of 0 at least one starting structure didn't settle, or rearranged the whole cell, and is left out. It didn't settle on every site, so a lower one may have been missed. No run was made at a negative charge, since the search stops where PBEsol shows no level of the defect's own for more electrons, so such a state isn't ruled out.", "At some charges this defect may have a lower structure than the one that is described here, on this site or another. So the values that this is likeliest to change aren't given, and the others are for the structures that were found."]}, "run_times": {"this_property": ["Our DFT code, r²SCAN DFPT permittivity and Born charges with their ground state (20 atoms, 60 k-points, further k-points of its own for the field's response): 3.0 min on 16 vCPUs (AMD EPYC).", "Our DFT code, RPA@r²SCAN dielectric matrix at one q-point with its ground state (20 atoms, 2 k-points, 1,773 empty bands, 150 eV screening cutoff): 63 s on 16 vCPUs (AMD EPYC).", "Our DFT code, DD-RSH-CAM single point (20 atoms, 45 k-points): 4.9 min on 16 vCPUs (AMD EPYC).", "Our DFT code, DD-RSH-CAM's screened stand-in single point with band energies (20 atoms, 45 k-points, bands at 1 k-point): 5.7 min on 16 vCPUs (AMD EPYC).", "Our DFT code, r²SCAN single point (20 atoms, 36 k-points): 21 s on 4 vCPUs (AMD EPYC).", "Our DFT code, HSE06 single point with band energies (20 atoms, 45 k-points, bands at 1 k-point): 5.5 min on 16 vCPUs (AMD EPYC).", "Our DFT code, r²SCAN single point with band energies (20 atoms, 48 k-points, bands at 4 k-points): 32 s on 4 vCPUs (AMD EPYC).", "Our DFT code, r²SCAN DFPT Γ-point phonons, permittivity and Born charges with their ground state (20 atoms, 60 k-points, further k-points of its own for the field's response): 5.0 min on 16 vCPUs (AMD EPYC).", "Our DFT code, r²SCAN DFPT Γ-point phonons with their ground state (20 atoms, 240 k-points): 7.7 min on 16 vCPUs (AMD EPYC).", "pydefect, finite-size charge corrections, 10 runs: 2 to 3 s each on 4 vCPUs (AMD EPYC), summing to 24 s.", "Our DFT code, DD-RSH-CAM single point of the perfect supercell for the step to the valence-band top (60 atoms, 1 k-point): 16 s on 16 vCPUs (Intel Xeon).", "Our DFT code, DD-RSH-CAM single point with band edges for the step to the valence-band top (20 atoms, 48 k-points): 31 s on 16 vCPUs (Intel Xeon).", "Its runs, timed or not, include those on the perfect crystal, and the semilocal search for the defect's structures."]}}